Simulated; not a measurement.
{"formula": "ZnCN2", "space_group": "I-42d", "property": "point defect", "of": {"defect": "Li on Zn's site"}, "method": {"name": "HSE06 supercell at one k-point, with the atoms relaxed from where r²SCAN left them after a search in PBEsol, and corrected for its size, with r²SCAN's changes of energy in a larger supercell of 160 atoms", "program": "VASP 6.6.1, with our DFT code for the band gap and the permittivities, and pydefect 0.10.1 for the correction", "known_error": "Only two deep acceptors' levels were checked, which were 0.06 and 0.13 eV deeper than measured; it binds localised holes less deeply than our study in r²SCAN, by up to 2 eV in the widest gaps; those tests had no larger supercell and no relaxation in the hybrid."}, "notes": ["Charges from +3 to −1 were calculated, in a supercell of 64 atoms whose images lie 10.3 Å apart. There, at one mean-value k-point, away from Γ, VASP relaxed 21 defect structures with PBEsol, and then, with r²SCAN, the best at each charge that the defect held. A relaxation stops, often at its first step in the second functional, once it is predicted to gain under 4 meV more in the first or 8 meV in the second, and that gain is counted. One that runs out of steps may have up to 50 meV left. The size correction (after Kumagai and Oba) uses a static permittivity of 5.7 to 8.7 by axis.", "This Li has no valence electron left to give once the defect's charge is −1, so at +1 the further holes are on the host's atoms, some of which may have formed a new bond. Only the nearest neighbours are listed, so longer bonds may be left out.", "The remaining notes are on the crystal's structure and ground state.", "The gap in r²SCAN is typically 20 to 30% too narrow, by our tests."], "caution": "Some of these results are doubtful; see the notes after them.", "structure": {"cell": {"a": 8.786, "c": 5.411}, "sites": [["Zn", "8d", 0.0464, 0.25, 0.125], ["C", "8d", 0.5685, 0.25, 0.125], ["N", "16e", 0.0723, 0.6912, 0.4202]], "relaxed_in": "r²SCAN", "starting_structure": "a measured one from the Crystallography Open Database"}, "values": {"host_band_gap_eV": 4.91, "stable_charges": null, "transition_levels": [{"charges": "+1/0", "above_valence_band_eV": null, "below_conduction_band_eV": null}, {"charges": "0/-1", "above_valence_band_eV": null, "below_conduction_band_eV": null}]}, "ground_state": {"method": "r²SCAN", "program": "our DFT code", "energy_above_hull_meV_per_atom": 0, "magnetic_order": "none"}, "notes_on_the_results": {"notes": ["VASP then relaxed the perfect cell and four of the defect's structures in HSE06, on the same lattice. The perfect cell's atoms moved by up to 0.01 Å, which gained 0.06 eV, and the defect's structures were given the same moves beforehand. The valence-band top is the perfect cell's highest level, moved by r²SCAN's step from its k-point to the true top. The gap of 4.91 eV is HSE06's by our DFT code on r²SCAN's structure, plus the 0.01 eV by which relaxing widened it at the cell's k-point.", "With r²SCAN, VASP also relaxed the states that are stable or nearly so in a larger supercell, of 160 atoms whose images lie 13.6 Å apart, and corrected them likewise. That changed their energies by −0.04 eV at 0 and 0.00 eV at −1. HSE06 wasn't run in that cell, and its energies at those charges are given the same changes.", "As the Fermi level rises through the gap, the defect's charge seems to go from +1 to 0, then −1. (+1/0) isn't settled: at a charge of 0, the study in r²SCAN, with self-interaction taken out, traps its hole, and the hybrid binds it less than that study does, and by under 0.6 eV if at all, starting from a structure from that study. The charge of +1 may not be stable at all, since the state at a charge of 0 may lie lower. (0/−1) isn't settled: at a charge of 0, the study in r²SCAN, with self-interaction taken out, traps its hole, and the hybrid binds it less than that study does, and by under 0.6 eV if at all, starting from a structure from that study. Whatever that state's energy, the charges +1 and −1 cross 0.39 eV above the valence-band top and 4.52 eV below the conduction-band bottom, so the acceptor level is at least that deep.", "Counting from the valence-band top, the study from r²SCAN's energies, in HSE06's gap of 4.90 eV on r²SCAN's structure, has (0/−1) at 1.09 eV. That study's energy at a charge of 0 isn't plain r²SCAN's, whose self-interaction tends to spread a carrier. The trapped hole's energy is taken from its orbital, as calculated in the same structure without that carrier.", "At a charge of −1, it has 4 N at 2.03 to 2.06 Å, where Zn had 4 N at 1.98 to 2.03 Å. At a charge of +1, it has 4 N at 1.94 to 2.13 Å, where Zn had 4 N at 1.98 to 2.03 Å, and lies 0.6 Å off the site, and 2 N atoms have moved 0.9 to 1.1 Å off their sites.", "At a charge of +2 the run of a structure that isn't among the stable ones in r²SCAN didn't finish soundly, and is left out.", "The defect's own relaxation in HSE06 gained 0.04 eV at +1 and 0.01 eV at −1. With self-interaction taken out, the study in r²SCAN traps a hole 1.09 eV from the valence-band top, at a charge of 0. Methods can differ by half an eV or more on such a carrier, even on one structure.", "These further numbers aren't settled. A state at a charge of 0 isn't counted, since a carrier is bound less than in r²SCAN with its self-interaction taken out. If it is counted, then by HSE06's own states, at +1, 0 and −1, (+1/0) lies 0.29 eV above the valence-band top, and (0/−1) lies 0.48 eV above the valence-band top.", "No starting structure put a second hole into the first one's distortion, so a state with two may lie lower than any here, which would deepen its level or add one.", "HSE06 often makes so wide a gap too narrow, by a few tenths of an eV or, in the widest, by over 2 eV, so levels may lie further from one edge or both than is given, and one just inside the true gap may be missed.", "The remaining notes are on the crystal's structure and ground state.", "Learned potentials relaxed some other structures of this formula and put them higher, and DFT didn't calculate them, so one may still be lower."]}, "run_times": {"this_property": ["Our DFT code, r²SCAN single point (16 atoms, 45 k-points): 4 s on 4 vCPUs (AMD EPYC).", "Our DFT code, HSE06 single point with band energies (16 atoms, 45 k-points, bands at 4 k-points): 52 s on 16 vCPUs (AMD EPYC).", "Our DFT code, r²SCAN single point with band energies (16 atoms, 6×6×6 k-mesh, bands at 4 k-points): 13 s on 4 vCPUs (AMD EPYC).", "Our DFT code, r²SCAN DFPT Γ-point phonons, permittivity and Born charges with their ground state (16 atoms, 45 k-points, further k-points of its own for the field's response): 22 s on 16 vCPUs (AMD EPYC).", "pydefect, finite-size charge corrections, 32 runs: 2 to 3 s each on 4 vCPUs, summing to 78 s.", "Its runs, timed or not, include those on the perfect crystal, and the semilocal search for the defect's structures."]}}